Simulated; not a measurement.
{"formula": "MgCdSi2As4", "space_group": "I-4", "property": "point defect", "of": {"defect": "P on Si's site", "site": ["Si", "2d", 0, 0.5, 0.75]}, "method": {"name": "HSE06 supercell at one k-point, with the atoms held where r²SCAN left them after a search in PBEsol, and corrected for its size", "program": "VASP 6.6.1, with our DFT code for the band gap and the permittivities, and pydefect 0.10.1 for the correction"}, "notes": ["Only the nearest neighbours are listed, so longer bonds may be left out.", "The remaining notes are on the crystal's structure and ground state.", "The gap in r²SCAN is typically 20 to 30% too narrow, by our tests."], "structure": {"cell": {"a": 5.913, "c": 10.823}, "sites": [["Mg", "2a", 0, 0, 0], ["Cd", "2c", 0, 0.5, 0.25], ["Si", "2b", 0, 0, 0.5], ["Si", "2d", 0, 0.5, 0.75], ["As", "8g", 0.2114, 0.2535, 0.6229]], "relaxed_in": "r²SCAN", "starting_structure": "a calculated one from the Open Quantum Materials Database"}, "values": {"host_band_gap_eV": 1.88, "stable_charges": [1, -1], "further_charges_may_be_stable": true, "transition_levels": [{"charges": "+1/-1", "above_valence_band_eV": 1.48, "below_conduction_band_eV": 0.41}]}, "ground_state": {"method": "r²SCAN", "program": "our DFT code", "energy_above_hull_meV_per_atom": 0, "magnetic_order": "none"}, "notes_on_the_results": {"notes": ["Charges from +1 to −3 were calculated, in a supercell of 48 atoms whose images lie 10.8 Å apart. There, at one mean-value k-point, away from Γ, VASP relaxed 21 defect structures with PBEsol, and then, with r²SCAN, the best at each charge that the defect held. A relaxation stops, often at its first step in the second functional, once it is predicted to gain under 4 meV more in the first or 8 meV in the second, and that gain is counted. One that runs out of steps may have up to 50 meV left. The size correction (after Kumagai and Oba) uses a static permittivity of 12.0 to 12.3 by axis. Of two sites it is on the one that is lowest at a charge of +1, by 0.01 eV in PBEsol. Its other charges were started only there, and on another site its levels may differ.", "VASP then ran HSE06 on four of the defect's structures and on the perfect cell, with the atoms held. Those are the states that were stable in r²SCAN or might become so, and the hybrid hasn't tested any other charge. The valence-band top is the perfect cell's highest level, moved by r²SCAN's step from its k-point to the true top, and the gap of 1.9 eV is HSE06's by our DFT code.", "As the Fermi level rises through the gap, the defect's charge goes from +1 to −1. (+1/−1) lies 1.48 eV above the valence-band top and 0.41 eV below the conduction-band bottom. It takes more than one electron at once, but there the charge 0 lies 0.07 eV higher, so near that a negative U isn't shown.", "Counting from the valence-band top, the study from r²SCAN's energies, in the same gap, has (+1/−1) at 1.37 eV.", "At a charge of +1, it has 4 As at 2.35 Å, where Si had 4 As at 2.36 Å. At a charge of −1, it has 3 As at 2.32 to 2.36 Å and 1 Mg at 2.82 Å, where Si had 4 As at 2.36 Å (of which 1 As is now 3.52 Å away), and lies 1.4 Å off the site."], "on_the_method": {"known_error": "Twenty donors' levels were 0.13 eV from measured ones on average, but the eight deeper than 0.1 eV were 0.3 off and the worst 1.2."}}, "run_times": {"this_property": ["Our DFT code, r²SCAN single point (8 atoms, 4×4×4 k-mesh): 8 s on 4 vCPUs (Intel Xeon 6975P-C).", "Our DFT code, HSE06 single point with band energies (8 atoms, 4×4×4 k-mesh, bands at 4 k-points): 51 s on 16 vCPUs (Intel Xeon).", "Our DFT code, r²SCAN single point with band energies (8 atoms, 5×5×5 k-mesh, bands at 4 k-points): 10 s on 4 vCPUs (Intel Xeon Platinum 8259CL).", "Our DFT code, r²SCAN DFPT Γ-point phonons, permittivity and Born charges with their ground state (8 atoms, 75 k-points, 7×7×7 k-mesh for the density and further k-points of its own for the field's response): 2.8 min on 4 vCPUs (Intel Xeon 6975P-C).", "pydefect, finite-size charge corrections, 29 runs: 2 to 4 s each on 4 vCPUs, summing to 69 s.", "Its runs, timed or not, include those on the perfect crystal, and the semilocal search for the defect's structures."]}}